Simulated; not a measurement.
{"formula": "TiV2Cr", "space_group": "Immm", "property": "magnetic moments under pressure", "method": {"name": "r²SCAN, from cells of slightly less and more volume with the shape and atoms relaxed, at 0 K", "program": "dft", "known_error": "In our tests of r²SCAN on three strongly magnetic metals, the net moment's fall with pressure was within 12% of the measured one in two of them, but three times too small in YFe₂, and in 29 crystals whose d ln m/d ln V was 1 or more, another meta-GGA found no magnetic order in half, and typically differed by a factor of two in the rest."}, "notes": ["r²SCAN can give V, Cr or Mn moments that are too large, or that the real metal lacks, and may then make it far too soft. In one test, on ten metals in which a third or more of the atoms were of those elements and had at least 1 μB, three bulk moduli were 24 to 43% below the measured ones, and the rest within 18%.", "The remaining notes are on the crystal's structure and ground state.", "r²SCAN puts the magnetic metals Cr, Fe and Co too low in energy beside many of their compounds, so one that has been made can seem unstable, most of all where that element is among its competing phases.", "r²SCAN can give a metal moments that are too large, or that the real one lacks, and can choose the wrong order."], "caution": "Some of these results are doubtful; see the notes after them.", "values": {"log_moment_slope_with_log_volume": 5.96, "hydrostatic_bulk_modulus_GPa": 96.6}, "structure": {"cell": {"a": 3.041, "b": 4.352, "c": 8.521}, "sites": [["Ti", "2a", 0, 0, 0], ["V", "4j", 0.5, 0, 0.2684], ["Cr", "2c", 0.5, 0.5, 0]], "relaxed_in": "r²SCAN", "starting_structure": "a calculated one, made by putting other elements into a structure from the Materials Project or the Crystallography Open Database and relaxing it with the learned potential PET-OMat"}, "ground_state": {"method": "r²SCAN", "program": "dft", "energy_above_hull_meV_per_atom": 65, "magnetic_order": "antiferromagnetic"}, "notes_on_the_results": {"notes": ["With 2% less and more volume (steps of 0.02 in ln V), and the shape and atoms relaxed, in the same magnetic order, the pressure changes by +1.99 and −1.88 GPa, which is a bulk modulus of 96.6 GPa. Each 1% of volume changes a by 0.51%, b by 0.38% and c by 0.11%.", "The integral of the spin density's size, which is 1.18 μB per atom, changes by −12.70% when squeezed and by +11.15% when stretched, so d ln m/d ln V is 5.96.", "Its elastic constants give a hydrostatic bulk modulus of 102 GPa instead, so the modulus and any slopes are rough."]}, "run_times": {"this_property": ["r²SCAN relaxation in a fixed cell, 6 runs (8 atoms, 800 k-points, spin-polarised): from 10 s (1 step) to 42 s (3 steps) on 16 vCPUs, summing to 2.1 min."]}}